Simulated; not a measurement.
{"formula": "CaSi2O5", "space_group": "P-1", "property": "band gap", "method": {"name": "HSE06, without phonons or spin–orbit coupling, but for the values that name the coupling", "program": "dft"}, "notes": ["HSE06's band edges were sought on its k-mesh, at points where the ground state's bands lie at or near their edges, and where its own levels pointed to a narrower gap. So a place that symmetry doesn't fix is usually taken from those bands, and is only rough.", "Coordinates of k are in the reciprocal axes of the conventional cell.", "The remaining notes are on the crystal's structure and ground state.", "The measured crystal that matches it was made under high pressure, and may be only metastable at normal pressure."], "values": {"band_gap_eV": 6.94, "gap_type": "indirect", "valence_top_at": "zone-boundary point k = (0.5, 0, 0.5)", "conduction_bottom_at": "Γ", "least_direct_gap_eV": 7.18, "least_direct_gap_at": "near k = (0.06, 0, 0)", "band_gap_with_spin_orbit_eV": 6.94}, "structure": {"cell": {"a": 6.52, "b": 7.243, "c": 7.55, "alpha": 69.52, "beta": 81.63, "gamma": 84.79}, "sites": [["Ca", "2i", 0.113, 0.5291, 0.2135], ["Ca", "2i", 0.3181, 0.9587, 0.3202], ["Si", "1a", 0, 0, 0], ["Si", "1h", 0.5, 0.5, 0.5], ["Si", "2i", 0.158, 0.1841, 0.5785], ["Si", "2i", 0.3, 0.7468, 0.778], ["Si", "2i", 0.3739, 0.3016, 0.93], ["O", "2i", 0.0251, 0.8478, 0.2418], ["O", "2i", 0.0696, 0.199, 0.3869], ["O", "2i", 0.1204, 0.8054, 0.9339], ["O", "2i", 0.2167, 0.4961, 0.9002], ["O", "2i", 0.2496, 0.3998, 0.5386], ["O", "2i", 0.2536, 0.1003, 0.9853], ["O", "2i", 0.3263, 0.9984, 0.6338], ["O", "2i", 0.3846, 0.6893, 0.5809], ["O", "2i", 0.4499, 0.6573, 0.2553], ["O", "2i", 0.4778, 0.2761, 0.1231]], "relaxed_in": "r²SCAN", "starting_structure": "a measured one from the Crystallography Open Database"}, "ground_state": {"method": "r²SCAN", "program": "dft", "energy_above_hull_meV_per_atom": 62, "band_gap_eV": 5.86, "magnetic_order": "none"}, "notes_on_the_results": {"notes": ["Spin–orbit coupling doesn't change the gap in r²SCAN on this structure, and so is taken not to change HSE06's."], "on_the_method": {"known_error": "In our tests on 19 crystals other than halides to which it gave over 6 eV, HSE06 missed the measured gap, mostly an edge of absorption, by 0.65 eV on average, and was usually too narrow."}}, "run_times": {"this_property": ["HSE06 single point with band energies (32 atoms, 18 k-points, bands at 2 k-points): 1.9 min on 16 vCPUs (AMD EPYC).", "r²SCAN+SOC single point with band energies (32 atoms, 36 k-points, with a search for the band edges): 12 min on 16 vCPUs (AMD EPYC).", "Together these used 3.8 vCPU-hours.", "Of these, the runs added for a study of the band edges with spin–orbit coupling used 3.3 vCPU-hours."]}}